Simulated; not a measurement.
{"formula": "Sc4CoAu", "space_group": "C2/c", "property": "plasma frequency and Fermi velocity", "method": {"name": "r²SCAN", "program": "The DFT code and BoltzTraP2 26.3.1", "known_error": "In our tests on 28 metals, its plasma frequencies missed the measured ones by 13% in the median and were mostly too high, most of all in the magnets Fe and FeSn, at 1.7 and 2.6 times the measured."}, "notes": ["BoltzTraP2 interpolated the bands from 1846 irreducible k-points. The sums over the Fermi surface are at 300 K, without spin–orbit coupling. The plasma frequency is Drude's, unscreened. All electrons are taken to have one mean free path λ, which isn't calculated. Correlations that make electrons heavier are left out.", "The remaining notes are on the crystal's structure and ground state.", "r²SCAN puts the magnetic metals Cr, Fe and Co too low in energy beside many of their compounds, so one that has been made can seem unstable, most of all where that element is among its competing phases."], "values": {"plasma_frequency_eV": 2.05, "rms_fermi_velocity_1e5_m_per_s": 1.96, "resistivity_times_mean_free_path_1e-16_ohm_m2": 24.7, "lowest_plasma_frequency_eV": 1.87, "highest_plasma_frequency_eV": 2.25, "resistivity_times_mean_free_path_along_best_axis_1e-16_ohm_m2": 21.3, "resistivity_times_mean_free_path_along_worst_axis_1e-16_ohm_m2": 28.9}, "structure": {"cell": {"a": 7.976, "b": 11.403, "c": 5.545, "beta": 105.09}, "sites": [["Sc", "8f", 0.1056, 0.1664, 0.0411], ["Sc", "8f", 0.2047, 0.4228, 0.4047], ["Co", "4e", 0, 0.0017, 0.25], ["Au", "4e", 0, 0.6336, 0.25]], "relaxed_in": "r²SCAN", "starting_structure": "a calculated one from the Alexandria database"}, "ground_state": {"method": "r²SCAN", "program": "dft", "energy_above_hull_meV_per_atom": 50, "magnetic_order": "none"}, "notes_on_the_results": {"notes": ["The plasma frequency is 2.25 eV at 6° from [10−1], 2.02 at 24° from the normal to the ab plane and 1.87 along b, with a root mean square of 2.05. On their own k-mesh, these sums have 0.85 states per eV and atom at the Fermi level.", "The resistivity times λ is 21.3 × 10⁻¹⁶ Ω m² at 14° from [10−1], 25.1 at 7° from [101] and 28.9 along b, with a harmonic mean of 24.7."]}, "run_times": {"this_property": ["r²SCAN single point with band energies, 8 runs (12 atoms, 200 k-points): from 12 s (bands at 97 k-points) to 56 s (bands at 923 k-points) on 16 vCPUs, summing to 3.7 min.", "BoltzTraP2, band interpolation and Boltzmann transport, 4 runs (12 atoms): from 3 s (8 bands, 97 irreducible k-points) to 16 s (9 bands, 1,846 irreducible k-points) on 4 vCPUs (AMD EPYC), summing to 27 s.", "Together these used 61 vCPU-minutes."]}}